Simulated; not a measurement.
{"formula": "MnPSe3", "space_group": "R-3", "property": "relaxed structure and ground state", "method": {"name": "r²SCAN", "program": "VASP 6.6.1", "in_general": "The crystal is relaxed with density functional theory in VASP, a plane-wave PAW code, using r²SCAN, a meta-GGA functional, with spin. DFT starts from a learned potential's guess (PET-MAD or PET-OMat) where that lies near the starting structure, and from the starting structure too where the guess goes far. A few collinear magnetic orders are tried wherever a moment survives, and the relaxation keeps the starting symmetry unless such an order lowers it. All this is at 0 K, for perfectly ordered crystals, without zero-point energy, spin–orbit coupling, a Hubbard U or long-range dispersion forces. VASP gives the energies, forces and stresses, and our own optimiser moves the atoms and the cell, with the stress corrected for the finite cutoff."}, "structure": {"cell": {"a": 6.387, "c": 20.963}, "sites": [["Mn", "6c", 0, 0, 0.1669], ["P", "6c", 0, 0, 0.4469], ["Se", "18f", 0.0018, 0.3362, 0.2477]], "relaxed_in": "r²SCAN", "starting_structure": "a calculated one from the Materials Project", "before_relaxation": {"space_group": "R-3", "cell": {"a": 6.4, "c": 20.716}, "sites": [["Mn", "6c", 0, 0, 0.1676], ["P", "6c", 0, 0, 0.4464], ["Se", "18f", 0.0017, 0.3378, 0.2488]]}}, "values": {"volume_Å3_per_atom": 24.69, "density_g_per_cm3": 4.34, "formation_energy_eV_per_atom": -0.513, "cohesive_energy_eV_per_atom": 3.36, "band_gap_eV": 1.68, "least_direct_gap_eV": 1.72, "magnetic_order": "antiferromagnetic", "net_spin_moment_μB_per_formula_unit": 0.0, "largest_atomic_spin_moment_μB": 4.4}, "notes_on_the_results": {"notes": ["Relaxed MnPSe₃: space group R-3, 10 atoms in the primitive cell, 24.69 Å³ per atom, 4.34 g/cm³", "Neighbours: Mn has 6 Se at 2.73 Å [MnSe₆ octahedron, angles 85 to 95°]. P has 3 Se at 2.19 Å and 1 P at 2.22 Å. Se has 1 P at 2.19 Å and 2 Mn at 2.73 Å. The shortest Mn–Mn distance is 3.69 Å.", "The strongest bonds, judged by their lengths, form layers, and the shortest contact between those is Se–Se at 4.17 Å.", "Formation energy: −0.513 eV per atom, from antiferromagnetic δ-Mn (space group Im-3m, lower in r²SCAN than its usual form), black P (space group Cmce; measured enthalpies usually start from red P or else from white P, which lies higher) and trigonal Se (space group P3_121).", "Magnetism: antiferromagnetic, with no net moment. Spins are opposed in all of the Mn–Mn pairs at 3.69 Å. The spins form alternating (101) layers, 1.8 to 3.6 Å apart. The moments within atomic spheres, whose radii are about 0.4 of each atom's shortest bond and so grow with it, are Mn ±4.40 μB.", "This is the lowest state found from eight collinear starts. On the structure relaxed from parallel spins, rougher runs with fewer k-points give the states these energies in meV per Mn, by the share of Mn–Mn pairs that are opposed: this order (all at 3.70 Å and all at 7.01 Å), −42; all at 3.70 Å and none at 7.01 Å, −42; 1/3 at 3.70 Å and none at 7.01 Å, −28; 1/3 at 3.70 Å and all at 7.01 Å, −28; parallel, 0. With each relaxed and with the full k-points, this state lies 43 meV per Mn below parallel spins. The list leaves out further states, from −20 up.", "Band gap (r²SCAN): 1.68 eV, indirect, from a point near k = (0.33, −0.17, 0.42) to a point near k = (0.33, 0.33, 0.11). The least direct gap is 1.72 eV, at a point near k = (0.34, 0.33, 0.4). Here k is in the reciprocal axes of the conventional cell."]}, "run_times": {"this_calculation": ["VASP, r²SCAN single point, 6 runs (spin-polarised, light settings): from 2.4 min (10 atoms, 50 k-points) to 7.0 min (20 atoms, 25 k-points) on 4 vCPUs, summing to 27 min.", "VASP, r²SCAN single point, 5 runs (spin-polarised): from 4.8 min (10 atoms, 128 k-points) to 8.0 min (20 atoms, 32 k-points, light settings) on 16 vCPUs (AMD EPYC), summing to 34 min.", "The learned potential PET-OMat, finite-difference Hessian to precondition DFT's relaxation, 4 runs (10 atoms): 8 to 9 s each on 4 vCPUs (AMD EPYC), summing to 34 s.", "VASP, r²SCAN relaxation, 4 runs (10 atoms, spin-polarised): from 7.3 min (98 k-points, 3 steps) to 14 min (50 k-points, 6 steps) on 16 vCPUs, summing to 37 min.", "VASP, r²SCAN single point with band energies (10 atoms, 98 k-points, bands at 155 k-points, spin-polarised): 8.5 min on 16 vCPUs (Intel Xeon).", "Together these used 23 vCPU-hours."]}}